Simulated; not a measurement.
{"formula": "La3MnGaSe7", "space_group": "P6_3", "property": "magnetocrystalline anisotropy and orbital moments", "method": {"name": "r²SCAN with spin–orbit coupling, in the projected form, by second variation, without the spins' canting", "program": "dft", "known_error": "On insulators with first-row d³ or high-spin d⁵ ions in our tests, it missed the measured anisotropy by up to 0.35 meV per magnetic atom. On eight of those in the DFT code, second variation missed by up to 0.13 meV, which was half of that crystal's measured value, and gave the wrong sign for one with a tiny anisotropy. r²SCAN has no unique form for spins that can tilt. On 60 random magnets with small cells, in the DFT code but with older PAW data and coarser k-meshes, the spin–orbit part in its multicollinear form, which we trust less, differed from the projected form's by a median of 21%, and had the other sign for 6."}, "notes": ["These values belong to the calculated collinear order, which may well not be the real one, and another order would have others.", "The anisotropy is for 0 K, and includes the dipolar energy. We haven't tested the orbital moments against measurements.", "The remaining notes are on the crystal's structure and ground state.", "Without a U, the gap in r²SCAN+rVV10 of a compound with moments on an open d shell can be several times too narrow.", "r²SCAN+rVV10 can choose the wrong magnetic order, or give one to a crystal that really has none."], "caution": "Some of these results are doubtful; see the notes after them.", "structure": {"cell": {"a": 10.582, "c": 6.333}, "sites": [["La", "6c", 0.1472, 0.3749, 0], ["Mn", "2a", 0, 0, 0.2834], ["Ga", "2b", "1/3", "2/3", 0.4138], ["Se", "2b", "1/3", "2/3", 0.7867], ["Se", "6c", 0.0923, 0.5734, 0.2699], ["Se", "6c", 0.0955, 0.2395, 0.5421]], "relaxed_in": "r²SCAN+rVV10", "starting_structure": "a measured one from the Crystallography Open Database"}, "values": {"anisotropy_constant_MJ_per_m3": -0.062, "anisotropy_energy_meV_per_magnetic_atom": -0.12, "easy_plane_at_right_angles_to": "c", "direction_is_clear_of_the_known_error": false, "orbital_moments_μB": {"spins along c": {"Mn": 0.016}, "spins along a": {"Mn": 0.017}}}, "ground_state": {"method": "r²SCAN+rVV10", "program": "dft", "energy_above_hull_meV_per_atom": 0, "magnetic_order": "antiferromagnetic"}, "notes_on_the_results": {"notes": ["In the calculated order, spins are opposed in all of the Mn–Mn pairs at 3.17 Å. The real crystal's pattern can be another.", "Spin–orbit coupling is added to the collinear state by second variation. In r²SCAN the spin moments within atomic spheres are Mn ±4.33 μB. Without spin–orbit coupling, and on a rough k-mesh, the gap is about 2.0 eV.", "The spins come out lying in the plane at right angles to c. Along c they cost 0.119 meV per magnetic atom more, so K = −0.062 MJ/m³, to within about 0.005 from the k-points and their smearing. In our tests on insulators semilocal functionals have missed by as much as this K, so which direction is easiest is in some doubt.", "In meV per magnetic atom, the energy along a less that along c is made of −0.029 from spin–orbit coupling in second variation and −0.090 from the dipolar fields between the atoms (without a sample's shape). Half the change in each element's spin–orbit energy is La −0.016, Mn −0.026, Ga +0.000, Se +0.013. That splits what two elements cause together equally between them, and would add up to the first part if second order were exact.", "Orbital moments are means over a site's atoms, projected on orthogonalised (Löwdin) atomic orbitals, in second variation, and positive where parallel to the atom's spin.", "The dipolar part is summed over the spin density of the run without spin–orbit coupling. It leaves out each atom's field on itself, taking an atom to be all the points that lie nearest to it. With touching spheres as the atoms, it would be −0.091 meV per magnetic atom, in place of −0.090.", "In its projected form, r²SCAN sees the spin density only along the direction that is being tested, so a tilt of the spins away from that direction has no exchange field. Symmetry lets the spins cant when they lie along some of these directions. The projected form leaves out the energy of that canting, which can exceed the whole anisotropy, and reverse its sign. Second variation in the multicollinear form, which includes canting but can also give an ion a false anisotropy, above all one of spin ½, would make the whole energy along a less that along c −0.117 meV per magnetic atom, in place of −0.119.", "The finest k-mesh has 288 points, with a smearing of 0.05 eV. The directions are compared by their free energies at that smearing. The PAW data and the cutoff, of 528 eV, are the defaults of the DFT code."]}, "run_times": {"this_property": ["r²SCAN single point (24 atoms, 36 k-points, spin-polarised): 1.9 min on 8 vCPUs (Intel Xeon).", "NumPy and SciPy, dipolar sum over the spin density: 36 s on 8 vCPUs (Intel Xeon).", "r²SCAN single point with force-theorem magnetic anisotropy, continued from the converged state, 2 runs (24 atoms, 36 k-points, 288-point k-mesh for the non-self-consistent bands, spin-polarised): 17 to 18 min each on 8 vCPUs (Intel Xeon).", "Together these used 4.9 vCPU-hours."]}}